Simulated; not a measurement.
{"material": "amorphous SiO₂/largely crystalline HfO₂ with an oxide layer of La", "family": "dipole layers between amorphous silica and largely crystalline hafnia", "design": {"dopant": "La", "codopant": null, "share": 50}, "added_cations_1e14_per_cm2": {"La": 7.26}, "method": "Learned potentials made this structure. NEP89 quenched the two films, and PET-MAD relaxed them, and then, with every mass set to 25 u, melted the middle of the stack at 5000 K, held it at 3200 K for 4.5 ps, cooled it to 1400 K in 9 ps and then to 100 K, and relaxed it. r²SCAN at 500 eV (PAW, Γ point, dipole correction) then relaxed it for up to 12 steps, towards 0.12 eV/Å. Atoms tagged 0 stayed where the potentials put them, and those tagged 2 moved as one body. The undoped stacks' and crystalline oxides' values were calculated beforehand in the DFT code, with the same PAW files. A threshold shift is the vacuum step of a blank, which is the same stack with a layer of HfO₂, less this stack's.", "check_against_measurements": "This method missed its check: for six elements, differences between mean shifts were 0.32 V off, where 0.25 was allowed and predicting no change gives 0.44. That supports a large change's direction, and not its size. The other quantities are unchecked.", "limits": "There is no silicon channel, gate metal or fixed charge, and the layer was put at the interface by hand. The potentials have no explicit long-range electrostatics. PET-MAD's energies favour large dipoles more than r²SCAN's do, so it probably exaggerates differences between layers. The slab's free faces can set its gap. The melt's height is fixed by an assumed volume for each oxide, which the added thickness mostly repeats.", "note": "This is one small glass. Its step scatters from glass to glass by 0.6 to 1.2 V, depending on the layer, so only the mean of many is a prediction. A state's shares are as the DFT code divides it among the atoms, and another division would give other shares.", "zero_of_the_shifts": "The blank only adds HfO₂ to HfO₂, which should shift nothing, yet its vacuum step lies 0.26 ± 0.05 V from that of the stack with no layer, for an unknown cause. So the zero of these shifts is unsure by about that much, and those from the blank were mostly more negative than the measured ones.", "threshold_shift_of_all_cells_V": {"mean": -0.573, "standard_error": 0.06, "cells": 127, "mean_from_the_stack_with_no_layer": -0.309}, "r2SCAN": {"vacuum_step_hafnia_less_silica_eV": -1.44, "slab_gap_eV": 4.059, "highest_filled_state_shares": {"Si": 0.0, "O": 0.93, "Hf": 0.05, "La": 0.02}, "lowest_empty_state_shares": {"Si": 0.0, "O": 0.41, "Hf": 0.59, "La": 0.01}, "threshold_shift_V": -0.176, "largest_force_left_eV_per_angstrom": 0.7, "dopants": {"La": {"effective_coordination_number": 5.27, "oxygen_bond_angstrom": 2.402, "share_of_its_oxygens_on_Si": 0.45, "share_of_its_oxygens_on_Hf": 0.55}}, "Si_O_Si_bridges": 42, "oxygens_on_one_Si": 12, "O_O_bonds": 0}, "structure_from_the_learned_potentials": {"cell_angstrom": [10.5, 10.5, 29.0], "elements": "Si O Si O O O O O O Si O O O O Si Si O Si O Si O O O O Si O Si Si O O Si O O Si Si Si O O O Si O Si O O O Si Si Si Si O O O O O O O O O O O Si Si O O Si O O Si O O O O Hf O O O O O O O O O O O Hf Hf Hf O Hf O O O O O Hf Hf O O Hf O Hf O O O Hf O O O O Hf Hf O O Hf O O O O Hf Hf O O Hf Hf O O Hf O O Hf O O O Hf Hf O O O Hf O Hf O Hf O O O La O La La O O O O La La La O La O O O O La", "tags": "11101010110010101110000110000110000010011010110111100110111000100001110011112122211211121222111221212222121122212221211121121112211112211221222211111111111111111111", "positions_angstrom": [[2.781, 9.48, 11.042], [10.231, 1.074, 10.032], [2.714, 7.262, 13.006], [9.895, 1.526, 5.934], [0.683, 3.078, 20.17], [2.95, 8.216, 5.212], [1.208, 9.604, 11.345], [3.954, 6.67, 8.636], [0.182, 1.838, 15.297], [9.745, 0.537, 15.512], [7.539, 0.433, 5.165], [5.524, 9.154, 5.137], [2.369, 5.974, 11.947], [8.316, 4.594, 7.577], [6.556, 9.269, 10.771], [4.426, 3.384, 8.459], [3.753, 2.438, 12.51], [7.255, 4.623, 8.787], [1.978, 2.322, 10.272], [0.412, 2.685, 6.477], [1.203, 8.597, 7.123], [1.874, 0.763, 8.101], [1.94, 2.366, 6.06], [7.072, 6.085, 9.475], [6.88, 6.285, 11.105], [10.326, 4.081, 5.912], [7.068, 9.426, 5.607], [8.041, 10.284, 8.206], [0.317, 2.795, 8.105], [5.354, 8.812, 9.788], [0.002, 8.562, 10.994], [9.375, 7.399, 7.157], [2.1, 6.208, 6.706], [9.219, 7.242, 5.54], [4.06, 9.236, 5.866], [2.875, 1.327, 6.911], [9.266, 9.109, 11.809], [3.12, 4.274, 8.131], [8.546, 5.795, 5.214], [8.936, 4.281, 11.333], [6.411, 10.365, 11.949], [1.636, 7.568, 5.933], [7.007, 7.87, 11.433], [5.764, 4.244, 8.106], [8.016, 3.769, 10.025], [3.415, 2.067, 10.974], [8.265, 1.59, 6.042], [4.174, 8.255, 8.853], [1.076, 5.823, 10.938], [4.494, 2.824, 10.001], [7.634, 10.06, 9.758], [0.289, 7.352, 5.007], [3.415, 0.221, 5.867], [0.031, 4.579, 11.024], [2.842, 8.775, 9.61], [9.588, 9.929, 7.871], [8.9, 3.185, 12.519], [3.564, 0.397, 11.111], [9.34, 10.396, 14.086], [7.849, 1.303, 7.621], [10.303, 8.498, 7.92], [2.657, 5.803, 8.18], [1.553, 5.932, 9.388], [7.112, 9.356, 7.239], [8.732, 4.411, 6.033], [4.313, 8.902, 7.417], [8.168, 8.371, 5.005], [0.922, 1.691, 9.157], [0.221, 7.065, 11.569], [10.397, 8.181, 9.457], [4.19, 2.051, 7.557], [7.878, 3.098, 5.541], [4.256, 9.798, 17.462], [5.914, 0.701, 17.828], [5.833, 2.266, 14.695], [10.248, 5.941, 14.743], [0.749, 4.252, 23.994], [6.029, 3.174, 18.286], [4.25, 4.253, 23.994], [0.75, 9.502, 23.994], [9.502, 1.843, 21.985], [4.26, 1.093, 20.277], [0.79, 5.865, 20.341], [7.75, 9.501, 23.993], [6.088, 7.189, 19.787], [6.623, 2.223, 16.486], [6.373, 7.025, 16.175], [4.251, 9.501, 23.994], [2.386, 7.146, 19.664], [6.001, 9.818, 22.174], [5.999, 1.845, 21.985], [9.501, 9.818, 22.174], [7.688, 5.79, 20.334], [3.279, 4.212, 15.276], [0.717, 4.453, 18.589], [2.499, 8.351, 23.565], [4.247, 7.061, 23.932], [7.661, 3.915, 16.518], [9.501, 3.102, 23.567], [7.713, 3.12, 20.146], [4.251, 5.686, 22.464], [7.752, 4.252, 23.995], [7.753, 7.06, 23.935], [4.252, 1.811, 23.941], [9.467, 7.005, 19.899], [2.5, 4.57, 22.176], [2.728, 8.721, 18.36], [9.631, 0.487, 18.556], [9.501, 4.566, 22.172], [6.001, 3.101, 23.568], [9.501, 8.35, 23.565], [4.956, 8.447, 16.187], [0.75, 7.06, 23.938], [4.252, 0.439, 22.469], [2.495, 7.097, 21.98], [2.523, 3.345, 18.472], [0.751, 1.811, 23.94], [0.92, 0.518, 20.289], [7.758, 4.46, 18.575], [0.87, 9.972, 18.403], [2.502, 1.849, 21.986], [0.008, 9.898, 16.462], [9.457, 1.966, 19.892], [2.5, 3.103, 23.569], [7.655, 0.592, 20.26], [0.447, 8.308, 19.438], [2.401, 1.917, 19.848], [6.002, 4.569, 22.176], [6.001, 7.094, 21.982], [6.124, 1.799, 19.811], [9.454, 5.778, 18.346], [2.445, 0.729, 18.118], [6.473, 6.154, 18.031], [7.752, 0.436, 22.467], [0.75, 5.688, 22.464], [9.454, 3.269, 18.345], [4.221, 6.393, 20.198], [7.75, 1.81, 23.936], [0.752, 0.438, 22.468], [2.018, 6.053, 18.107], [7.753, 5.685, 22.465], [9.504, 7.094, 21.982], [6.0, 8.351, 23.564], [2.502, 9.822, 22.177], [1.463, 7.813, 13.867], [5.583, 5.57, 11.636], [8.841, 0.878, 11.833], [7.962, 8.127, 16.04], [9.43, 3.946, 15.03], [1.988, 6.088, 15.726], [3.432, 8.558, 12.223], [3.735, 6.616, 14.046], [3.873, 0.452, 15.773], [8.262, 1.05, 16.182], [4.745, 0.509, 13.651], [9.502, 7.916, 13.999], [2.37, 2.418, 16.235], [0.774, 4.199, 16.566], [4.899, 4.575, 13.587], [5.516, 8.8, 18.817], [7.952, 8.251, 19.686], [6.531, 5.818, 14.715], [8.247, 5.677, 11.827], [7.808, 9.692, 17.936]]}, "structure_after_r2SCAN": {"cell_angstrom": [10.5, 10.5, 29.0], "elements": "Si O Si O O O O O O Si O O O O Si Si O Si O Si O O O O Si O Si Si O O Si O O Si Si Si O O O Si O Si O O O Si Si Si Si O O O O O O O O O O O Si Si O O Si O O Si O O O O Hf O O O O O O O O O O O Hf Hf Hf O Hf O O O O O Hf Hf O O Hf O Hf O O O Hf O O O O Hf Hf O O Hf O O O O Hf Hf O O Hf Hf O O Hf O O Hf O O O Hf Hf O O O Hf O Hf O Hf O O O La O La La O O O O La La La O La O O O O La", "tags": "11101010110010101110000110000110000010011010110111100110111000100001110011112122211211121222111221212222121122212221211121121112211112211221222211111111111111111111", "positions_angstrom": [[2.771, 9.478, 10.987], [10.186, 1.022, 9.969], [2.794, 7.333, 13.048], [9.895, 1.526, 5.934], [0.144, 2.935, 19.772], [2.95, 8.216, 5.212], [1.222, 9.64, 11.35], [3.954, 6.67, 8.636], [-0.428, 1.796, 15.157], [9.109, 0.522, 15.29], [7.539, 0.433, 5.165], [5.524, 9.154, 5.137], [2.41, 6.002, 12.024], [8.316, 4.594, 7.577], [6.52, 9.249, 10.734], [4.426, 3.384, 8.459], [3.494, 2.363, 12.456], [7.25, 4.654, 8.77], [1.901, 2.334, 10.223], [0.412, 2.685, 6.477], [1.203, 8.597, 7.123], [1.874, 0.763, 8.101], [1.94, 2.366, 6.06], [7.096, 6.138, 9.417], [6.847, 6.296, 11.043], [10.326, 4.081, 5.912], [7.068, 9.426, 5.607], [8.041, 10.284, 8.206], [0.317, 2.795, 8.105], [5.33, 8.772, 9.773], [0.012, 8.604, 10.981], [9.375, 7.399, 7.157], [2.1, 6.208, 6.706], [9.219, 7.242, 5.54], [4.06, 9.236, 5.866], [2.875, 1.327, 6.911], [9.238, 9.164, 11.707], [3.12, 4.274, 8.131], [8.546, 5.795, 5.214], [8.939, 4.342, 11.297], [6.314, 10.363, 11.869], [1.636, 7.568, 5.933], [6.973, 7.873, 11.448], [5.764, 4.244, 8.106], [8.017, 3.809, 10.004], [3.319, 2.037, 10.9], [8.265, 1.59, 6.042], [4.151, 8.243, 8.838], [1.109, 5.87, 10.978], [4.448, 2.827, 10.01], [7.59, 10.044, 9.733], [0.289, 7.352, 5.007], [3.415, 0.221, 5.867], [0.04, 4.638, 11.057], [2.804, 8.742, 9.577], [9.588, 9.929, 7.871], [8.833, 3.234, 12.462], [3.564, 0.386, 10.959], [8.749, 10.456, 13.827], [7.849, 1.303, 7.621], [10.303, 8.498, 7.92], [2.657, 5.803, 8.18], [1.595, 5.938, 9.427], [7.112, 9.356, 7.239], [8.732, 4.411, 6.033], [4.313, 8.902, 7.417], [8.168, 8.371, 5.005], [0.876, 1.661, 9.127], [0.267, 7.124, 11.58], [10.436, 8.18, 9.449], [4.19, 2.051, 7.557], [7.878, 3.098, 5.541], [3.775, 9.865, 17.282], [5.498, 0.583, 17.656], [5.758, 2.257, 14.148], [9.878, 6.061, 14.56], [0.19, 4.122, 23.571], [5.379, 3.102, 17.976], [3.691, 4.123, 23.571], [0.191, 9.372, 23.572], [8.943, 1.713, 21.562], [3.693, 0.912, 19.829], [0.213, 5.745, 19.932], [7.191, 9.37, 23.571], [5.51, 7.052, 19.347], [5.912, 2.07, 16.171], [5.676, 6.999, 15.593], [3.692, 9.371, 23.572], [1.839, 7.065, 19.298], [5.442, 9.688, 21.752], [5.44, 1.715, 21.562], [8.942, 9.688, 21.751], [7.1, 5.658, 19.896], [2.987, 4.202, 15.009], [0.187, 4.342, 18.223], [1.94, 8.221, 23.142], [3.688, 6.931, 23.509], [7.013, 3.742, 16.202], [8.942, 2.971, 23.144], [7.184, 3.015, 19.718], [3.692, 5.556, 22.041], [7.193, 4.122, 23.572], [7.194, 6.93, 23.512], [3.693, 1.681, 23.519], [8.893, 6.873, 19.467], [1.941, 4.44, 21.753], [2.201, 8.652, 18.055], [9.101, 0.392, 18.14], [8.942, 4.435, 21.749], [5.442, 2.971, 23.145], [8.942, 8.22, 23.143], [4.476, 8.775, 15.826], [0.191, 6.929, 23.516], [3.693, 0.309, 22.046], [1.936, 6.967, 21.558], [1.98, 3.223, 18.081], [0.192, 1.68, 23.518], [0.403, 0.357, 19.852], [7.167, 4.352, 18.142], [0.319, 9.84, 17.983], [1.943, 1.718, 21.564], [-0.661, 9.715, 16.074], [8.895, 1.862, 19.466], [1.941, 2.973, 23.146], [7.156, 0.495, 19.904], [-0.148, 8.171, 18.974], [1.85, 1.771, 19.42], [5.443, 4.439, 21.754], [5.442, 6.964, 21.56], [5.589, 1.701, 19.447], [8.879, 5.687, 17.887], [1.895, 0.616, 17.618], [5.875, 6.167, 17.498], [7.193, 0.306, 22.044], [0.191, 5.558, 22.042], [8.921, 3.207, 17.938], [3.659, 6.242, 19.808], [7.191, 1.68, 23.514], [0.193, 0.308, 22.045], [1.525, 5.941, 17.776], [7.194, 5.555, 22.042], [8.945, 6.964, 21.56], [5.441, 8.221, 23.142], [1.942, 9.692, 21.755], [1.518, 7.842, 13.867], [5.525, 5.572, 11.472], [8.683, 0.967, 11.72], [7.261, 8.111, 15.53], [8.848, 4.072, 14.856], [1.598, 6.015, 15.459], [3.47, 8.596, 12.182], [3.898, 6.727, 14.073], [3.871, 0.953, 15.695], [7.606, 0.91, 15.929], [4.651, 0.44, 13.504], [9.069, 7.983, 13.876], [1.867, 2.412, 15.817], [0.326, 4.158, 16.192], [4.666, 4.444, 13.301], [4.895, 8.719, 18.544], [7.368, 8.105, 19.312], [6.391, 5.622, 14.419], [8.217, 5.721, 11.783], [7.265, 9.532, 17.553]]}, "run_times": ["melt and quench of 2 cells with the learned potential PET-MAD, 64 runs (164 atoms): 2,375 to 5,383 s each on 4 vCPUs (AMD EPYC, Intel Xeon).", "r²SCAN relaxation, 128 runs (164 atoms): 133 to 978 s each on 16 vCPUs (AMD EPYC, Intel Xeon).", "HSE06 single point, 4 runs (164 atoms): 462 to 799 s each on 16 vCPUs (AMD EPYC, Intel Xeon)."]}